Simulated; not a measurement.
{"formula": "ScTi2VO6", "space_group": "P1", "property": "band gap and magnetic moments under pressure", "method": {"name": "r²SCAN+U (U = 1.4 eV on Ti and 1 eV on V), from cells of slightly less and more volume with the shape and atoms relaxed, at 0 K", "program": "dft", "known_error": "In our tests of r²SCAN on nine mostly stiff crystals without moments, the gap's dE/d ln V was on average 1.0 eV from the measured one and its dE/dP 7 meV per GPa, though a soft crystal's error per GPa can be many times that, and those tests say nothing of a magnet's slopes."}, "notes": ["The remaining notes are on the crystal's structure and ground state.", "In our tests on oxides, the gap in r²SCAN with a U missed measured ones by 0.5 eV on average, and was about as often too wide as too narrow.", "r²SCAN+U can choose the wrong magnetic order, or give one to a crystal that really has none.", "With a U, an order of the d orbitals can distort a crystal far more than it really does."], "caution": "The crystal's structure or ground state is in some doubt; see the notes after the results.", "structure": {"cell": {"a": 5.166, "b": 5.179, "c": 5.53, "alpha": 90.71, "beta": 117.22, "gamma": 119.69}, "sites": [["Sc", "1a", 0, 0, 0], ["Ti", "1a", 0.5776, 0.2913, 0.8607], ["Ti", "1a", 0.5817, 0.7907, 0.3739], ["V", "1a", 0.9848, 0.4976, 0.4704], ["O", "1a", 0.0794, 0.6809, 0.1611], ["O", "1a", 0.1118, 0.9306, 0.6773], ["O", "1a", 0.4867, 0.413, 0.1723], ["O", "1a", 0.4943, 0.5755, 0.6814], ["O", "1a", 0.7537, 0.1814, 0.6718], ["O", "1a", 0.7617, 0.0898, 0.164]], "relaxed_in": "r²SCAN+U (U = 1.4 eV on Ti and 1 eV on V)", "starting_structure": "a calculated one from the Alexandria database"}, "values": {"gap_slope_with_pressure_meV_per_GPa": -16.8, "gap_slope_with_log_volume_eV": 3.19, "least_direct_gap_slope_with_log_volume_eV": 2.18, "log_moment_slope_with_log_volume": 0.37, "hydrostatic_bulk_modulus_GPa": 190}, "ground_state": {"method": "r²SCAN+U", "program": "dft", "energy_above_hull_meV_per_atom": 26, "band_gap_eV": 0.96, "magnetic_order": "antiferromagnetic"}, "notes_on_the_results": {"notes": ["With 2% less and more volume (steps of 0.02 in ln V), and the shape and atoms relaxed, in the same magnetic order, the pressure changes by +3.97 and −3.62 GPa, which is a bulk modulus of 190 GPa. Each 1% of volume changes a by 0.30%, b by 0.26% and c by 0.43%, and the angles too.", "The r²SCAN+U gap changes by −63 meV when squeezed and by +64 meV when stretched, so dE/d ln V is 3.19 eV and dE/dP is −16.8 meV per GPa.", "The least direct gap changes by −43 meV when squeezed and by +44 meV when stretched, so its dE/d ln V is 2.18 eV and its dE/dP is −11.5 meV per GPa.", "The integral of the spin density's size, which is 0.38 μB per atom, changes by −0.75% when squeezed and by +0.72% when stretched, so d ln m/d ln V is 0.37.", "The remaining notes are on the crystal's structure and ground state.", "The crystal's relaxation began in space group R3 with 10 atoms in the primitive cell, and didn't keep that symmetry."]}, "run_times": {"this_property": ["r²SCAN+U relaxation in a fixed cell, 9 runs (20 atoms, 192 k-points, spin-polarised): from 2.3 min (5 steps) to 4.2 min (6 steps) on 16 vCPUs (AMD EPYC), summing to 29 min.", "r²SCAN+U single point with band energies, 3 runs (20 atoms, 192 k-points, spin-polarised): from 64 s (bands at 65 k-points) to 80 s (bands at 96 k-points) on 16 vCPUs (AMD EPYC), summing to 3.6 min.", "Together these used 8.8 vCPU-hours."]}}